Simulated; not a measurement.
{"formula": "La3Ni4Sn2", "space_group": "C2/m", "property": "plasma frequency and Fermi velocity", "method": {"name": "r²SCAN", "program": "The DFT code and BoltzTraP2 26.3.1", "known_error": "In our tests on 28 metals, its plasma frequencies missed the measured ones by 13% in the median and were mostly too high, most of all in the magnets Fe and FeSn, at 1.7 and 2.6 times the measured."}, "notes": ["BoltzTraP2 interpolated the bands from 771 irreducible k-points. The sums over the Fermi surface are at 300 K, without spin–orbit coupling. The plasma frequency is Drude's, unscreened. All electrons are taken to have one mean free path λ, which isn't calculated. Correlations that make electrons heavier are left out."], "structure": {"cell": {"a": 10.378, "b": 4.415, "c": 8.496, "beta": 96.4}, "sites": [["La", "2a", 0, 0, 0], ["La", "4i", 0.3696, 0, 0.6202], ["Ni", "4i", 0.0753, 0, 0.6242], ["Ni", "4i", 0.2486, 0, 0.9185], ["Sn", "4i", 0.3307, 0, 0.2158]], "relaxed_in": "r²SCAN", "starting_structure": "a calculated one from the Alexandria database"}, "values": {"plasma_frequency_eV": 2.48, "rms_fermi_velocity_1e5_m_per_s": 3.05, "resistivity_times_mean_free_path_1e-16_ohm_m2": 26.8, "lowest_plasma_frequency_eV": 1.85, "highest_plasma_frequency_eV": 3.21, "resistivity_times_mean_free_path_along_best_axis_1e-16_ohm_m2": 17.3, "resistivity_times_mean_free_path_along_worst_axis_1e-16_ohm_m2": 43.8}, "ground_state": {"method": "r²SCAN", "program": "dft", "energy_above_hull_meV_per_atom": 60, "magnetic_order": "none"}, "notes_on_the_results": {"notes": ["The plasma frequency is 3.21 eV along b, 2.17 at 12° from [101] and 1.85 at 23° from [10−1], with a root mean square of 2.48. On their own k-mesh, these sums have 0.54 states per eV and atom at the Fermi level.", "The resistivity times λ is 17.3 × 10⁻¹⁶ Ω m² along b, 31.7 at 10° from [101] and 43.8 at 22° from [10−1], with a harmonic mean of 26.8."]}, "run_times": {"this_property": ["r²SCAN single point with band energies, 5 runs (9 atoms, 240 k-points): from 14 s (bands at 124 k-points) to 38 s (bands at 320 k-points) on 16 vCPUs (AMD EPYC), summing to 2.1 min.", "BoltzTraP2, band interpolation and Boltzmann transport, 3 runs (9 atoms, 7 bands): from 3 s (124 irreducible k-points) to 4 s (771 irreducible k-points) on 4 vCPUs (AMD EPYC), summing to 10 s.", "Together these used 34 vCPU-minutes."]}}